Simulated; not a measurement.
{"formula": "V2WO8", "space_group": "Cm", "property": "phonon spectrum", "method": {"name": "harmonic phonons by finite displacements in r²SCAN", "program": "Our DFT code for the forces and phonopy 4.13 for the interpolation, with our own scripts for the force constants and sums", "known_error": "In our tests of r²SCAN, 11 of 136 crystals with a measured structure had an imaginary mode, and in 7 crystals whose lowest mode was at 20i to 73i cm⁻¹, VASP's lay within 9 cm⁻¹ of it."}, "notes": ["The force constants are from frozen waves at 14 distinct wavevectors, on a superlattice that is at least 11 Å across.", "The LO–TO splitting is from Born charges and ε∞ found by perturbation theory in our DFT code with r²SCAN.", "The optical frequencies at Γ are without the shift of the longitudinal modes.", "The zone's boundary is listed only where a wave doubles the cell.", "The dispersion's lines are in the reciprocal axes of the conventional cell, and run from Γ up to the wave that doubles the primitive cell. A point with * is interpolated, which is least sure for the lowest branches, and can make a real mode imaginary. At ζ = 0 the longitudinal modes have their shift for that direction.", "A negative frequency is an imaginary one.", "Wavevectors q are in the reciprocal axes of the conventional cell.", "The values leave out spin–orbit coupling.", "The remaining notes are on the crystal's structure and ground state.", "The gap in r²SCAN is typically 20 to 30% too narrow, by our tests."], "caution": "Some of these results are doubtful; see the notes after them.", "structure": {"cell": {"a": 18.967, "b": 3.665, "c": 4.107, "beta": 90.12}, "sites": [["V", "2a", 0, 0, 0], ["V", "2a", 0.3792, 0, 0.2066], ["W", "2a", 0.1899, 0, 0.0252], ["O", "2a", 0.0007, 0, 0.6158], ["O", "2a", 0.0908, 0, 0.0978], ["O", "2a", 0.1898, 0, 0.6052], ["O", "2a", 0.2884, 0, 0.1023], ["O", "2a", 0.3777, 0, 0.5907], ["O", "2a", 0.4806, 0, 0.0955], ["O", "2a", 0.6894, 0, 0.1147], ["O", "2a", 0.8981, 0, 0.112]], "relaxed_in": "r²SCAN", "starting_structure": "a calculated one from the Alexandria database"}, "values": {"has_imaginary_modes": true, "most_imaginary_frequency_cm-1": -64, "most_imaginary_at": "q = (0, 1/2, 1/2)", "highest_frequency_cm-1": 1094, "optical_frequencies_at_gamma_cm-1": [27, 84, 131, 151, 180, 180, 218, 230, 267, 275, 275, 284, 301, 307, 322, 329, 358, 379, 409, 427, 436, 516, 535, 642, 645, 736, 883, 987, 1001, 1018], "highest_longitudinal_frequency_at_gamma_cm-1": 1081, "frequencies_at_zone_boundary_cm-1": {"q = (1/2, 1/2, 1/2)": [-64, 76, 86, 102, 106, 113, 116, 174, 210, 216, 239, 275, 319, 343, 346, 359, 362, 383, 410, 411, 424, 426, 427, 483, 488, 563, 574, 771, 776, 911, 1068, 1069, 1082], "q = (1, 0, 0)": [18, 47, 57, 62, 106, 131, 151, 184, 186, 235, 252, 265, 277, 285, 292, 293, 316, 337, 354, 369, 392, 413, 428, 451, 518, 628, 641, 646, 884, 961, 989, 1005, 1017], "q = (0, 0, 1/2)": [59, 66, 86, 87, 106, 124, 131, 175, 187, 191, 206, 272, 274, 287, 290, 302, 304, 322, 343, 377, 393, 412, 422, 424, 505, 518, 634, 635, 721, 856, 1039, 1082, 1094], "q = (1, 0, 1/2)": [59, 88, 100, 108, 115, 124, 131, 163, 187, 190, 254, 276, 279, 279, 293, 298, 303, 314, 345, 381, 398, 413, 419, 438, 513, 552, 632, 637, 734, 844, 1039, 1082, 1093], "q = (1/2, 1/2, 0)": [78, 87, 93, 161, 168, 177, 192, 206, 233, 248, 257, 273, 322, 332, 341, 346, 356, 359, 370, 403, 406, 429, 435, 499, 504, 574, 586, 806, 812, 877, 1004, 1005, 1066]}, "dispersion_cm-1": {"(ζ, 0, 0)": {"ζ = 0": [0, 0, 0, 27, 86, 131, 152, 180, 206, 230, 264, 267, 275, 283, 294, 307, 322, 329, 357, 379, 383, 409, 431, 441, 518, 630, 642, 645, 883, 965, 988, 1003, 1018], "ζ = 1/2": [17, 28, 43, 64, 81, 131, 153, 182, 197, 233, 258, 266, 276, 284, 293, 301, 318, 333, 356, 373, 389, 411, 429, 447, 518, 629, 641, 646, 884, 962, 988, 1004, 1018], "ζ = 1": [18, 47, 57, 62, 106, 131, 151, 184, 186, 235, 252, 265, 277, 285, 292, 293, 316, 337, 354, 369, 392, 413, 428, 451, 518, 628, 641, 646, 884, 961, 989, 1005, 1017]}, "(0, ζ, 0)": {"ζ = 0": [0, 0, 0, 44, 84, 132, 151, 180, 218, 224, 230, 274, 275, 283, 301, 307, 322, 329, 338, 358, 379, 427, 436, 516, 530, 535, 642, 736, 883, 902, 987, 1001, 1018], "ζ = 1/2": [72, 87, 99, 160, 168, 177, 192, 206, 231, 250, 256, 274, 322, 332, 340, 346, 355, 359, 371, 404, 406, 421, 440, 499, 503, 574, 586, 806, 812, 877, 1004, 1005, 1066], "ζ = 1": [18, 47, 57, 62, 106, 131, 151, 184, 186, 235, 252, 265, 277, 285, 292, 293, 316, 337, 354, 369, 392, 413, 428, 451, 518, 628, 641, 646, 884, 961, 989, 1005, 1017]}, "(0, 0, ζ)": {"ζ = 0": [0, 0, 0, 27, 84, 131, 152, 180, 183, 218, 231, 267, 275, 275, 283, 302, 307, 322, 329, 365, 381, 409, 430, 451, 516, 535, 642, 645, 743, 912, 987, 1018, 1081], "ζ = 1/12*": [-12, 17, 23, 31, 83, 130, 145, 182, 185, 215, 228, 266, 273, 276, 285, 302, 307, 322, 330, 365, 384, 408, 430, 448, 516, 534, 642, 644, 740, 907, 992, 1023, 1083], "ζ = 1/4*": [39, 47, 61, 61, 85, 114, 126, 188, 188, 194, 218, 266, 269, 283, 293, 299, 306, 320, 338, 371, 398, 403, 425, 434, 512, 525, 638, 641, 729, 879, 1018, 1052, 1092], "ζ = 1/2": [59, 66, 86, 87, 106, 124, 131, 175, 187, 191, 206, 272, 274, 287, 290, 302, 304, 322, 343, 377, 393, 412, 422, 424, 505, 518, 634, 635, 721, 856, 1039, 1082, 1094]}}, "density_of_states": {"bin_width_cm-1": 100, "percent_of_modes": [9, 16, 16, 19, 13, 6, 3, 4, 4, 1, 9], "percent_imaginary": 0.2}, "mean_frequency_cm-1": null, "zero_point_energy_meV_per_atom": null, "vibrational_entropy_J_per_K_mol_atoms": null, "isochoric_heat_capacity_J_per_K_mol_atoms": null}, "ground_state": {"method": "r²SCAN", "program": "our DFT code", "energy_above_hull_meV_per_atom": 25, "magnetic_order": "none"}, "notes_on_the_results": {"notes": ["There are imaginary modes at 2 of the 14 wavevectors that were calculated. The lowest calculated mode is 64i cm⁻¹ at q = (0, 1/2, 1/2). It has 87% of its kinetic energy on O and 13% on W. O moves furthest. So the crystal would distort at 0 K, unless zero-point motion prevents it. Heat can make such a structure stable, which harmonic phonons can't show.", "The sums over the modes don't count as values, since they need every mode to be real. With every imaginary mode, which is 0.2% of all, taken as a real one of the same size, the sums over the zone give a mean frequency of 410 cm⁻¹, a zero-point energy of 76.2 meV per atom, and at 298 K an entropy of 18.8 and a heat capacity of 18.0 J/(K·mol of atoms). The lowest gap in the spectrum runs from 964 to 987 cm⁻¹."]}, "run_times": {"this_property": ["Our DFT code, r²SCAN single point, 387 runs: from 6 s (11 atoms, 256 k-points) to 3.2 min (44 atoms, 64 k-points) on 16 vCPUs, summing to 5.3 h.", "Our DFT code, r²SCAN DFPT permittivity and Born charges with their ground state (11 atoms, 100 k-points, further k-points of its own for the field's response): 15 s on 16 vCPUs (AMD EPYC).", "phonopy, phonon spectrum and thermal properties from given force constants (11 atoms): 5 s on 4 vCPUs (AMD EPYC).", "phonopy, phonon density of states from given force constants (11 atoms): 3 s on 4 vCPUs (AMD EPYC).", "phonopy, phonon dispersion from given force constants (11 atoms): 2 s on 4 vCPUs (AMD EPYC).", "Together these used 85 vCPU-hours."]}}